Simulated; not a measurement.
{"material": "rutile TiO₂ with 1 Al for Ti and 1 interstitial H in 8 formula units, in the lowest arrangement found, as a (001) film at −2% biaxial strain", "wanted": "its permittivity, soft modes and gap, as a capacitor's dielectric", "series": ["rutile TiO₂ with 1 Al for Ti in 8 formula units, made neutral, in the lowest arrangement found, as a (001) film at −2% biaxial strain: what makes it neutral changes", "rutile TiO₂ with 1 Al for Ti and 1 interstitial H in 8 formula units, in the lowest arrangement found, as a (hkl) film at −2% biaxial strain: the film's plane changes", "rutile TiO₂ with 1 Al for Ti and 1 interstitial H in 8 formula units, in the lowest arrangement found, as a (001) film under biaxial strain: the strain changes"], "method": "Plane-wave PAW DFT in VASP 6.6.1 (a patched build, r10), at 0 K and without spin, in a neutral periodic cell, Ti₇AlHO₁₆. It has a cutoff of 600 eV, mostly the GW potentials, a correction for Pulay stress, and 16 k-points, moved a quarter of a step off Γ. The learned potential PET-MAD relaxed all 5 distinct arrangements of the added and missing atoms, and the film keeps the stress-free cell's. It then searched for distortions from 33 shaken starts, and PBEsol relaxed its lowest minimum. The arrangements had two searches, of which the second and longer favoured symmetric ones, and replaced the first only if PBEsol put it 3 meV per formula unit lower. Each functional relaxed the atoms and the lattice itself, and went on downhill wherever a vibration at Γ was unstable, alone or with a strain, whose stiffness was taken from the learned potential. So only distortions with this cell's period were tried. The film is a bulk cell with no surfaces, which can stretch and shear out of its plane. Its strain is counted from the stress-free cell's lattice in the same functional, with the shear that its dopants' order gives it, and is positive in tension. Force constants are by central differences: along all 72 directions in PBEsol, and along the soft and polar ones (11 in r²SCAN+rVV10 and 12 in the LDA) in the others, with PBEsol's between the rest. Optical permittivities and Born charges are by perturbation theory, which VASP doesn't have for meta-GGAs. So each permittivity that is labelled r²SCAN+rVV10 has that functional's structure and forces, but PBEsol's optical part and Born charges on that structure. For fields of 1 MV/cm, the atoms are relaxed at fixed strain under the field's forces on their zero-field Born charges, with the symmetry that the field leaves. Gaps are on a finer mesh through Γ. A hybrid's is for the r²SCAN+rVV10 structure, as PBEsol's gap there plus the hybrid's change from it on a coarse mesh. The dielectric-dependent hybrid is PBE0 with its share of exact exchange set to 1 over PBEsol's mean optical permittivity there.", "definitions": "Permittivities are relative and at fixed strain, for one domain with classical ions at 0 K, and have no part from moving walls, hopping defects or carriers. a, b and c are the conventional axes of the ideal rutile structure, as this cell deforms them. Where it shears them, values along a, b and c are along the three perpendicular directions that lie nearest to them. A mean is a third of the trace. A numerical range is for every force constant being 0.1 eV/Å² stiffer or softer, and a permittivity is given as over a value where a direction that carries a dipole is too flat to resolve. The permittivity between two fields is the change in electric displacement over the change in field, each applied to the relaxed cell. An axis's soft mode is the lowest transverse vibration that gives at least a tenth of the ions' permittivity along it, or else the one that gives most. Where several give about a tenth, a slight change in the forces can change which that is. Even with no strain, a film's plane can split equal vibrations, and so their share. A negative frequency is an imaginary one. A polar distortion is one that allows a polarisation which the ions on their ideal sites wouldn't, and may be only a dopant's off-centring. Shifts are from the nearest ideal sites, less the anions' mean shift. Their polarisation has no part from the electrons, and includes that of the atoms that move around a dopant or vacancy, which isn't ferroelectricity. Space groups hold within 0.012 Å, and coordinations are Hoppe's effective ones. A cell's framework is the bonds of the cations on Ti's sites, up to 1.3 times each one's mean length. The cell counts as its phase while it keeps most of the ideal framework's bonds, gains few others, and keeps roughly its shape, so it may be tilted, distorted, or rebuilt around a dopant.", "known_errors": ["Against measurements, where the first method is judged by marks that were set beforehand. In these checks alone, a cell with any polar distortion counts as having a 1/ε of 0, since none of the measured crystals is ferroelectric.", "1/ε of rutile, anatase, SnO₂ and GeO₂ at room temperature, in r²SCAN+rVV10, PBEsol and the LDA: 7 values are off by a mean 27%, 31% and 21%, or with signs −23%, −31% and −19% (mark 20%). That misses.", "1/ε of rutile, titanates and BaZrO₃ under 50 K, in r²SCAN+rVV10, PBEsol and the LDA: 6 values are off by a mean 32%, 49% and 31%, or with signs −27%, −49% and −2.7% (mark 20%). That misses.", "1/ε between undoped oxides or their axes, in r²SCAN+rVV10, PBEsol and the LDA: 20 changes are off by 23%, 24% and 26% of their mean size (mark 50%); the sign is right in 20, 20 and 20 of 20 (mark 80%). That passes. Scored again afterwards, with each polar cell's own permittivity: 20 changes are off by 24%, 26% and 26% of their mean size; the sign is right in 20, 19 and 20 of 20.", "1/ε with doping or alloying, in rutile, perovskites and MgO, where Al in rutile has only a sign, in r²SCAN+rVV10, PBEsol and the LDA: 7 changes are off by 132%, 122% and 136% of their mean size (mark 50%); the sign is right in 8, 5 and 7 of 10 (mark 80%). That misses. Scored again afterwards, with each polar cell's own permittivity: 7 changes are off by 62%, 72% and 63% of their mean size; the sign is right in 8, 6 and 7 of 10.", "Anatase's soft mode under strain, with no measurement on strained rutile, in r²SCAN+rVV10, PBEsol and the LDA: 3 changes are off by 113%, 121% and 62% of their mean size (mark 50%); the sign is right in 3, 3 and 3 of 3 (mark 100%). That misses.", "SrTiO₃'s permittivity between ±1 MV/cm at room temperature, from a fit that is probably extrapolated, and which of two directions in rutile a field lowers more, in r²SCAN+rVV10, PBEsol and the LDA: 1 value is off by 39%, 54% and 17%, or with signs 39%, 54% and 17% (mark 30%); the sign is right in 1, 1 and 1 of 1 (mark 100%). That misses.", "Undoped oxides' soft modes at room temperature, in r²SCAN+rVV10, PBEsol and the LDA: 11 values are off by a mean 17%, 27% and 15%, or with signs −14%, −27% and −9% (mark 15%). That misses.", "Lattice constants from rutile to RuO₂, IrO₂ and SnO₂, in r²SCAN+rVV10, PBEsol and the LDA: 6 changes are off by 10%, 17% and 16% of their mean size (mark 20%); the sign is right in 6, 6 and 6 of 6 (mark 100%). That passes.", "Undoped oxides' lattice constants at room temperature, in r²SCAN+rVV10, PBEsol and the LDA: 12 values are off by a mean 0.2%, 0.3% and 1.2%, or with signs −0.2%, −0.3% and −1.2% (mark 0.5%). That passes.", "Undoped oxides' optical permittivity, which for the first method is PBEsol's on its structure, in r²SCAN+rVV10, PBEsol and the LDA: 7 values are off by a mean 15%, 16% and 15%, or with signs 15%, 16% and 15% (mark 10%). That misses.", "Undoped oxides' gaps, mostly optical ones, in HSE06, the dielectric-dependent hybrid, r²SCAN+rVV10, PBEsol and the LDA: 18 values are off by a mean 8%, 6%, 29%, 42% and 40%, or with signs −2.6%, 3.0%, −29%, −42% and −40% (mark 10%); 11 changes are off by 38%, 20%, 38%, 48% and 43% of their mean size (mark 50%); the sign is right in 10, 11, 10, 9 and 10 of 11 (mark 80%). That passes.", "Undoped rutile TiO₂ is much too soft here. Its permittivity in r²SCAN+rVV10 is about 270 along a and 440 along c, against a measured 90 and 167 at room temperature, and 115 and 251 at 4 K (Samara and Peercy). So it probably turns polar too readily with strain or dopants. In PBEsol even the stress-free crystal distorts, by its vibration at (½, ½, ¼), which the real one doesn't.", "A ferroelectric cell's permittivity is that of one frozen domain. So a dopant or strain that makes it more polar can lower it here, and yet raise it at room temperature, by bringing the Curie point nearer. No such permittivity has a check against measurements.", "A finer k-mesh moved a soft mode's force constant by up to 0.1 eV/Å² in rutile, anatase and SrTiO₃, which is about 3% of a permittivity of 100, and 30% of one of 1,000. Equivalent axes can differ by as much. Four cases were repeated whole on finer meshes, which moved their gaps by under 1%.", "In the first 63 repeats in Quantum ESPRESSO, with other potentials, PBEsol's 1/ε differed by a median 3%. Soft crystals differed more: KTaO₃'s permittivity was about 330 here and 2,500 there, and BaO's 109 and 75.", "A doped cell is one arrangement, and not an average over them. So the arrangement, and the cell's shape, can decide the sign of a change, and of a trend with the share.", "The learned potential slightly favours polar forms. Of the first 135 cells that were searched again from another seed, two ended lower, by 1 and 4 meV per formula unit. "], "static_permittivity_normal_to_the_film": {"r²SCAN+rVV10": 105, "PBEsol": 138, "LDA": 101}, "static_permittivity_along_a_b_c": {"r²SCAN+rVV10": [105, 84.1, 105], "PBEsol": [163, 121, 138], "LDA": [98.2, 71.0, 101]}, "mean_static_permittivity": {"r²SCAN+rVV10": 98.1, "PBEsol": 141, "LDA": 90.1}, "principal_static_permittivities": {"r²SCAN+rVV10": [61.0, 104, 129], "PBEsol": [69.4, 139, 214], "LDA": [61.0, 101, 109]}, "optical_permittivity_along_a_b_c": {"PBEsol on the r²SCAN+rVV10 structure": [6.69, 6.6, 7.49], "PBEsol": [6.66, 6.57, 7.48], "LDA": [6.77, 6.66, 7.56]}, "normal to the film": {"static_permittivity's_numerical_range": {"r²SCAN+rVV10": [101, 109], "PBEsol": [131, 147], "LDA": [97.8, 105]}, "permittivity_between_fields_of_±1_MV_per_cm": {"r²SCAN+rVV10": 102, "PBEsol": 129, "LDA": 98.6}, "polarisation_gained_in_each_field_uC_per_cm2": {"r²SCAN+rVV10": [8.88, 8.95], "PBEsol": [11.33, 11.29], "LDA": [8.57, 8.71]}, "energy_stored_in_each_field_J_per_cm3": {"r²SCAN+rVV10": [4.35, 4.39], "PBEsol": [5.45, 5.43], "LDA": [4.21, 4.3]}}, "soft_mode_along_a_b_c_per_cm": {"r²SCAN+rVV10": [55, 55, 110], "PBEsol": [37, 37, 98], "LDA": [62, 62, 121]}, "its_share_of_the_ions'_permittivity": {"r²SCAN+rVV10": [0.26, 0.23, 0.14], "PBEsol": [0.45, 0.42, 0.26], "LDA": [0.17, 0.14, 0.34]}, "the_cell's_lowest_and_highest_optical_vibration_per_cm": {"PBEsol": [37, 3097]}, "gap_eV": {"r²SCAN+rVV10": 2.56, "PBEsol": 2.18, "LDA": 2.22, "HSE06": 3.76, "dielectric-dependent hybrid": 3.5}, "dielectric-dependent_hybrid's_share_of_exact_exchange": 0.144, "space_group": {"r²SCAN+rVV10": "P1, whose arrangement is itself polar", "PBEsol": "P1, whose arrangement is itself polar", "LDA": "P1, whose arrangement is itself polar"}, "a_b_c_A": {"r²SCAN+rVV10": [4.545, 4.43, 2.98], "PBEsol": [4.555, 4.436, 2.972], "LDA": [4.523, 4.375, 2.951]}, "angles_deg": {"r²SCAN+rVV10": [89.9, 90.0, 89.2], "PBEsol": [89.9, 90.0, 89.2], "LDA": [89.9, 90.0, 89.3]}, "volume_per_formula_unit_A3": {"r²SCAN+rVV10": 30.0, "PBEsol": 30.03, "LDA": 29.19}, "mean_polar_shift_of_Ti_along_a_b_c_A": {"r²SCAN+rVV10": [0.008, -0.029, -0.046], "PBEsol": [0.011, -0.029, -0.048], "LDA": [0.013, -0.024, -0.039]}, "polarisation_of_the_ions'_shifts_by_formal_charges_uC_per_cm2": {"r²SCAN+rVV10": 8.9, "PBEsol": 9.4, "LDA": 7.4}, "as_a_film": {"normal_along_a_b_c": [0.0, 0.0, 1.0], "mean_stress_in_the_plane_GPa": {"r²SCAN+rVV10": -7.6, "PBEsol": -6.9, "LDA": -7.6}, "energy_over_the_stress-free_cell_meV_per_formula_unit": {"r²SCAN+rVV10": 28.0, "PBEsol": 25.8, "LDA": 27.5}}, "what_explains_them_in_r²SCAN+rVV10": {"by_element": {"Al": {"mean_bond_A": 1.902, "shortest_bond_A": 1.889, "coordination": 6.0, "largest_shift_A": 0.03, "mean_PBEsol_born_charge_along_a_b_c_e": [3.55, 3.61, 3.87]}, "Ti": {"mean_bond_A": 1.935, "shortest_bond_A": 1.832, "coordination": 5.8, "largest_shift_A": 0.22, "mean_PBEsol_born_charge_along_a_b_c_e": [6.09, 5.9, 6.91]}, "O": {"largest_shift_A": 0.24, "mean_PBEsol_born_charge_along_a_b_c_e": [-2.92, -2.86, -3.29]}, "H": {"mean_bond_A": 0.984, "shortest_bond_A": 0.984, "coordination": 1.0, "largest_shift_A": 0.26, "mean_PBEsol_born_charge_along_a_b_c_e": [0.63, 0.84, 0.44]}}, "framework's_bonds": {"ideal": 48, "lost": 0, "new": 0}, "valence_edge": {"over_the_mean_potential_at_the_oxygen_cores_eV": 122.64, "elements'_shares": {"O": 0.97}}, "conduction_edge": {"over_the_mean_potential_at_the_oxygen_cores_eV": 125.2, "elements'_shares": {"Ti": 0.95, "O": 0.05}}}, "changes": {"from": "rutile TiO₂ with 1 Al for Ti and 1 interstitial H in 8 formula units, in the lowest arrangement found, as a (001) film at 0% biaxial strain", "1000 over the static permittivity normal to the film": {"r²SCAN+rVV10": 1.5, "PBEsol": 1.6, "LDA": 1.8, "methods_agree_on_the_sign": "yes"}, "1000 over the mean static permittivity": {"r²SCAN+rVV10": -0.1, "PBEsol": -1.2, "LDA": 2.6, "methods_agree_on_the_sign": "no"}, "the permittivity between fields of ±1 MV/cm normal to the film": {"r²SCAN+rVV10": -16.0, "PBEsol": -24.0, "LDA": -17.4, "methods_agree_on_the_sign": "yes"}, "the gap, in eV": {"r²SCAN+rVV10": 0.05, "PBEsol": 0.03, "LDA": 0.07, "HSE06": 0.04, "dielectric-dependent hybrid": 0.01, "methods_agree_on_the_sign": "too close to tell"}}, "r²SCAN+rVV10_structure": {"cell_A": [[4.576, 4.461, 0.007], [4.514, -4.399, -0.004], [-4.544, -0.037, -5.961]], "fractional_positions": {"Al": "0.3724 0.8703 0.7450", "Ti": "0.1306 0.6467 0.2686; 0.8813 0.3920 0.7634; 0.2419 0.2587 0.5046; 0.6187 0.1299 0.2664; 0.0274 0.0198 0.9992; 0.7460 0.7516 0.4979; 0.4887 0.4803 0.9915", "O": "0.3889 0.1710 0.7484; 0.3589 0.5723 0.7485; 0.0567 0.7678 0.5054; 0.4481 0.7401 0.5046; 0.1087 0.3246 0.2478; 0.1386 0.9320 0.2449; 0.1954 0.4859 0.0023; 0.8588 0.0749 0.7480; 0.8932 0.6823 0.7501; 0.5520 0.2663 0.5018; 0.9428 0.2364 0.4984; 0.6409 0.4238 0.2466; 0.3100 0.0123 0.9911; 0.6958 0.9582 0.9874; 0.6093 0.8195 0.2467; 0.8000 0.5280 0.0003", "H": "0.7228 0.8054 0.9910"}}, "run_times": ["a search with the learned potential PET-MAD, 2 runs (25 atoms): 92 to 136 s each on 16 vCPUs (AMD EPYC).", "a search with the learned potential PET-MAD (25 atoms): 141 s on 32 vCPUs (AMD EPYC).", "PBEsol relaxation in VASP, 8 runs (25 atoms): 226 to 385 s each on 16 vCPUs (AMD EPYC, Intel Xeon).", "PBEsol forces on displaced atoms in VASP, 24 runs (25 atoms): 612 to 1,183 s each on 16 vCPUs (AMD EPYC, Intel Xeon).", "r²SCAN+rVV10 relaxation in VASP, 2 runs (25 atoms): 1,112 to 1,135 s each on 16 vCPUs (AMD EPYC, Intel Xeon).", "PBEsol permittivity and Born charges by perturbation theory in VASP, 3 runs (25 atoms): 965 to 1,062 s each on 16 vCPUs (AMD EPYC).", "r²SCAN+rVV10 forces on displaced atoms in VASP, 14 runs (25 atoms): 613 to 926 s each on 16 vCPUs (AMD EPYC, Intel Xeon).", "r²SCAN+rVV10 relaxation under constant forces in VASP, 2 runs (25 atoms): 1,000 to 1,550 s each on 16 vCPUs (AMD EPYC).", "r²SCAN+rVV10 levels on a fine mesh in VASP (25 atoms): 545 s on 16 vCPUs (AMD EPYC).", "PBEsol relaxation under constant forces in VASP, 2 runs (25 atoms): 417 to 645 s each on 16 vCPUs (AMD EPYC).", "PBEsol levels on a fine mesh in VASP, 3 runs (25 atoms): 137 to 169 s each on 16 vCPUs (AMD EPYC, Intel Xeon).", "LDA relaxation in VASP, 2 runs (25 atoms): 324 to 602 s each on 16 vCPUs (AMD EPYC).", "LDA forces on displaced atoms in VASP, 7 runs (25 atoms): 152 to 1,030 s each on 16 vCPUs (AMD EPYC, Intel Xeon).", "LDA permittivity and Born charges by perturbation theory in VASP (25 atoms): 978 s on 16 vCPUs (AMD EPYC).", "LDA relaxation under constant forces in VASP, 2 runs (25 atoms): 279 to 297 s each on 16 vCPUs (AMD EPYC).", "LDA levels on a fine mesh in VASP (25 atoms): 254 s on 16 vCPUs (AMD EPYC).", "HSE06 single point in VASP, 2 runs (25 atoms): 423 to 491 s each on 32 vCPUs (Intel Xeon).", "dielectric-dependent hybrid single point in VASP (25 atoms): 556 s on 32 vCPUs (AMD EPYC)."]}